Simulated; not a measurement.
{"formula": "MgSbAsO6", "space_group": "P-31c", "property": "dielectric response", "method": {"name": "r²SCAN perturbation theory, at 0 K", "program": "dft", "known_error": "In our tests against measurements, in r²SCAN, electronic permittivities of main-group and closed-shell compounds were typically 4% too high (65 crystals), and static ones under 20 were 4% off (85, mostly measured at room temperature)."}, "notes": ["The indices and the reflectance, at normal incidence, hold well below the gap and above the vibrations, and the polarisability is by Clausius and Mossotti's relation. A single permittivity is a mean over directions, and the single index and the reflectance follow from the mean electronic permittivity. The principal indices are listed lowest first, and the birefringence is their spread.", "Tensors have x along a and y in the plane of a and b, and a Born tensor is that of the atom at its site's listed position, with a row for each direction of the field.", "The listed frequencies are harmonic, at Γ and transverse, with each degenerate set given once. Stability away from Γ wasn't calculated.", "The values leave out spin–orbit coupling.", "The remaining notes are on the crystal's structure and ground state.", "The gap in r²SCAN is typically 20 to 30% too narrow, by our tests."], "values": {"static_permittivity": 10.0, "electronic_permittivity": 3.51, "ionic_permittivity": 6.49, "refractive_index": 1.87, "principal_refractive_indices": [1.737, 1.94, 1.94], "birefringence": 0.203, "reflectance_below_the_gap": 0.093, "electronic_polarisability_Å3_per_formula_unit": 10.6, "static_permittivity_tensor": [[11.0, 0, 0], [0, 11.0, 0], [0, 0, 8.09]], "electronic_permittivity_tensor": [[3.76, 0, 0], [0, 3.76, 0], [0, 0, 3.02]], "born_charges_e": [{"site": "Mg", "mean": 2.42, "tensor": [[2.29, 0, 0], [0, 2.29, 0], [0, 0, 2.69]]}, {"site": "Sb", "mean": 4.37, "tensor": [[5.02, 0, 0], [0, 5.02, 0], [0, 0, 3.08]]}, {"site": "As", "mean": 4.29, "tensor": [[4.93, 0, 0], [0, 4.93, 0], [0, 0, 2.99]]}, {"site": "O", "mean": -1.85, "tensor": [[-2.19, -0.4, 0.04], [-0.34, -1.89, -0.3], [0.14, -0.38, -1.46]]}], "infrared_active_frequencies_cm-1": [165, 233, 250, 251, 259, 333, 345, 390, 511, 539, 587, 606, 639, 712], "permittivity_that_each_adds": [0.06, 0.03, 1.18, 0.34, 0.61, 0.04, 1.74, 0.52, 0.0, 1.52, 0.31, 0.01, 0.1, 0.02], "other_optical_frequencies_cm-1": [84, 125, 170, 301, 326, 350, 361, 396, 409, 429, 520, 562, 582, 603, 674, 684, 694, 695, 701, 739], "highest_polar_longitudinal_frequency_cm-1": 755}, "structure": {"cell": {"a": 4.981, "c": 9.041}, "sites": [["Mg", "2b", 0, 0, 0], ["Sb", "2c", "1/3", "2/3", 0.25], ["As", "2d", "2/3", "1/3", 0.25], ["O", "12i", 0.0216, 0.3677, 0.6354]], "relaxed_in": "r²SCAN", "starting_structure": "a calculated one from the Alexandria database"}, "ground_state": {"method": "r²SCAN", "program": "dft", "energy_above_hull_meV_per_atom": 51, "magnetic_order": "none"}, "notes_on_the_results": {"notes": ["Of the 6.49 that the ions add to the mean permittivity, 1.74 comes from the vibration at 345 cm⁻¹ (kinetic energy 67% O and 29% Sb), 1.52 from that at 539 cm⁻¹ (85% O and 11% As) and 1.18 from that at 250 cm⁻¹ (74% Mg and 23% O). The polar vibrations' mean frequency, weighted by what each adds and taken over inverse squares, is 331 cm⁻¹.", "The lowest optical vibration's kinetic energy is 45% Sb, 29% O and 26% As, and the highest one's 75% O, 15% As and 10% Sb.", "The structure's symmetry forbids piezoelectricity."]}, "run_times": {"this_property": ["r²SCAN DFPT Γ-point phonons, permittivity and Born charges with their ground state (18 atoms, 75 k-points, further k-points of its own for the field's response): 30 s on 16 vCPUs (AMD EPYC)."]}}